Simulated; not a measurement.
{"series": "A molecule parts over two of the surface's atoms (the etchant: HX; the proton's relay: none; the surface: bare tetragonal W₂N(001), of the β-Mo₂N type; the earlier steps: 1 × HX on one N; the atoms to which its halves are drawn: W and NH)", "what_changes": "the halogen X", "about": "These values are gathered from the members' own records, and the series may have further members that aren't given here. A pair of members is compared in the methods that have both. The methods disagree on it if two put it in opposite orders, each by more than any stated margin, and it's otherwise too close to tell if one is within that margin. Signs are counted likewise. A percentage is null where the mean size is within the margin. Agreement between methods doesn't show that they're right.", "quantities": [{"quantity": "the barrier from the lowest earlier minimum on the surface to the saddle, in eV", "methods_and_checks": ["Plane-wave PAW DFT on slabs in the DFT code, with no zero-point terms. A learned potential proposed the structures, r²SCAN+rVV10 converged them, and any other method is a single point on those. This sort of step hasn't been checked against measurements. Where 17 saddles from the same search were set against experiments, mostly for small molecules on silicon and metals, r²SCAN+rVV10's energy from the gas was off by 0.38 eV on average (70% of their mean size), and too low in 16. In a related check of 14 measured bonds of H, O, Cl and I atoms to metals, r²SCAN+rVV10 overbound by a mean 12% (28% in the four with a halogen), where RPBE erred by 5%. RPBE has no dispersion term, so can put a state that dispersion binds, as it does a large adsorbed molecule, far too high. The methods' agreement is therefore also counted without it."], "members": [{"member": "F", "note": "Its own record lists a doubt. Its path starts after some of the surface's atoms have changed their bonds, whose barrier wasn't calculated.", "r²SCAN+rVV10": 0.31, "rev-vdW-DF2": 0.32, "RPBE": 0.29}, {"member": "Cl", "note": "Its own record lists a doubt. Its path starts with one bond already parted, for which no saddle was located. Its path leads to Cl (on 2 W) + *NH–H, in a form 1.89 eV above the lowest product found in r²SCAN+rVV10. The barrier to that one wasn't calculated.", "r²SCAN+rVV10": 1.58, "rev-vdW-DF2": 1.55, "RPBE": 1.54}, {"member": "Br", "note": "No path was found."}], "agreement": {"margin": 0.03, "all methods but RPBE": {"on_each_member's_sign": {"agree": 2, "disagree": 0}, "on_each_pair's_order": {"agree": 1, "disagree": 0}}, "all methods": {"on_each_member's_sign": {"agree": 2, "disagree": 0}, "on_each_pair's_order": {"agree": 1, "disagree": 0}}, "rev-vdW-DF2 against r²SCAN+rVV10": {"on_each_member's_sign": {"agree": 2, "disagree": 0}, "on_each_pair's_order": {"agree": 1, "disagree": 0}, "mean_difference": -0.01, "mean_absolute_difference_as_percent_of_the_mean_size": 2.1, "mean_absolute_difference_in_changes_between_members_as_percent_of_their_mean_size": 3.1}, "RPBE against r²SCAN+rVV10": {"on_each_member's_sign": {"agree": 2, "disagree": 0}, "on_each_pair's_order": {"agree": 1, "disagree": 0}, "mean_difference": -0.03, "mean_absolute_difference_as_percent_of_the_mean_size": 3.2, "mean_absolute_difference_in_changes_between_members_as_percent_of_their_mean_size": 1.6}}}, {"quantity": "the largest rise on the whole way from the reactants to the products, any desorption included, in eV", "methods_and_checks": ["Plane-wave PAW DFT on slabs in the DFT code, with no zero-point terms. A learned potential proposed the structures, r²SCAN+rVV10 converged them, and any other method is a single point on those. This sort of step hasn't been checked against measurements. Where 17 saddles from the same search were set against experiments, mostly for small molecules on silicon and metals, r²SCAN+rVV10's energy from the gas was off by 0.38 eV on average (70% of their mean size), and too low in 16. In a related check of 14 measured bonds of H, O, Cl and I atoms to metals, r²SCAN+rVV10 overbound by a mean 12% (28% in the four with a halogen), where RPBE erred by 5%. RPBE has no dispersion term, so can put a state that dispersion binds, as it does a large adsorbed molecule, far too high. The methods' agreement is therefore also counted without it."], "members": [{"member": "F", "note": "Its own record lists a doubt. Its path starts after some of the surface's atoms have changed their bonds, whose barrier wasn't calculated.", "r²SCAN+rVV10": 0.31, "rev-vdW-DF2": 0.32, "RPBE": 0.29}, {"member": "Cl", "note": "Its own record lists a doubt. Its path starts with one bond already parted, for which no saddle was located. Its path leads to Cl (on 2 W) + *NH–H, in a form 1.89 eV above the lowest product found in r²SCAN+rVV10. The barrier to that one wasn't calculated.", "r²SCAN+rVV10": 1.58, "rev-vdW-DF2": 1.55, "RPBE": 1.54}, {"member": "Br", "note": "No path was found."}], "agreement": {"margin": 0.03, "all methods but RPBE": {"on_each_member's_sign": {"agree": 2, "disagree": 0}, "on_each_pair's_order": {"agree": 1, "disagree": 0}}, "all methods": {"on_each_member's_sign": {"agree": 2, "disagree": 0}, "on_each_pair's_order": {"agree": 1, "disagree": 0}}, "rev-vdW-DF2 against r²SCAN+rVV10": {"on_each_member's_sign": {"agree": 2, "disagree": 0}, "on_each_pair's_order": {"agree": 1, "disagree": 0}, "mean_difference": -0.01, "mean_absolute_difference_as_percent_of_the_mean_size": 2.1, "mean_absolute_difference_in_changes_between_members_as_percent_of_their_mean_size": 3.1}, "RPBE against r²SCAN+rVV10": {"on_each_member's_sign": {"agree": 2, "disagree": 0}, "on_each_pair's_order": {"agree": 1, "disagree": 0}, "mean_difference": -0.03, "mean_absolute_difference_as_percent_of_the_mean_size": 3.2, "mean_absolute_difference_in_changes_between_members_as_percent_of_their_mean_size": 1.6}}}, {"quantity": "the saddle's energy from the gas, in eV", "methods_and_checks": ["Plane-wave PAW DFT on slabs in the DFT code, with no zero-point terms. A learned potential proposed the structures, r²SCAN+rVV10 converged them, and any other method is a single point on those. This sort of step hasn't been checked against measurements. Where 17 saddles from the same search were set against experiments, mostly for small molecules on silicon and metals, r²SCAN+rVV10's energy from the gas was off by 0.38 eV on average (70% of their mean size), and too low in 16. In a related check of 14 measured bonds of H, O, Cl and I atoms to metals, r²SCAN+rVV10 overbound by a mean 12% (28% in the four with a halogen), where RPBE erred by 5%. RPBE has no dispersion term, so can put a state that dispersion binds, as it does a large adsorbed molecule, far too high. The methods' agreement is therefore also counted without it."], "members": [{"member": "F", "note": "Its own record lists a doubt. Its path starts after some of the surface's atoms have changed their bonds, whose barrier wasn't calculated.", "r²SCAN+rVV10": -0.73, "rev-vdW-DF2": -0.35, "RPBE": -0.04}, {"member": "Cl", "note": "Its own record lists a doubt. Its path starts with one bond already parted, for which no saddle was located. Its path leads to Cl (on 2 W) + *NH–H, in a form 1.89 eV above the lowest product found in r²SCAN+rVV10. The barrier to that one wasn't calculated. ", "r²SCAN+rVV10": -1.26, "rev-vdW-DF2": -0.93, "RPBE": -0.28}, {"member": "Br", "note": "No path was found."}], "agreement": {"margin": 0.03, "all methods but RPBE": {"on_each_member's_sign": {"agree": 2, "disagree": 0}, "on_each_pair's_order": {"agree": 1, "disagree": 0}}, "all methods": {"on_each_member's_sign": {"agree": 2, "disagree": 0}, "on_each_pair's_order": {"agree": 1, "disagree": 0}}, "rev-vdW-DF2 against r²SCAN+rVV10": {"on_each_member's_sign": {"agree": 2, "disagree": 0}, "on_each_pair's_order": {"agree": 1, "disagree": 0}, "mean_difference": 0.355, "mean_absolute_difference_as_percent_of_the_mean_size": 35.7, "mean_absolute_difference_in_changes_between_members_as_percent_of_their_mean_size": 9.4}, "RPBE against r²SCAN+rVV10": {"on_each_member's_sign": {"agree": 2, "disagree": 0}, "on_each_pair's_order": {"agree": 1, "disagree": 0}, "mean_difference": 0.835, "mean_absolute_difference_as_percent_of_the_mean_size": 83.9, "mean_absolute_difference_in_changes_between_members_as_percent_of_their_mean_size": 54.7}}}, {"quantity": "the reaction energy, in eV", "methods_and_checks": ["Plane-wave PAW DFT on slabs in the DFT code, with no zero-point terms. A learned potential proposed the structures, r²SCAN+rVV10 converged them, and any other method is a single point on those. This sort of step hasn't been checked against measurements. Where 17 saddles from the same search were set against experiments, mostly for small molecules on silicon and metals, r²SCAN+rVV10's energy from the gas was off by 0.38 eV on average (70% of their mean size), and too low in 16. In a related check of 14 measured bonds of H, O, Cl and I atoms to metals, r²SCAN+rVV10 overbound by a mean 12% (28% in the four with a halogen), where RPBE erred by 5%. RPBE has no dispersion term, so can put a state that dispersion binds, as it does a large adsorbed molecule, far too high. The methods' agreement is therefore also counted without it."], "members": [{"member": "F", "note": "Its own record lists a doubt. Its path starts after some of the surface's atoms have changed their bonds, whose barrier wasn't calculated. Its path ends as F (on 1 W) + *NH–H.", "r²SCAN+rVV10": -2.37, "rev-vdW-DF2": -1.91, "RPBE": -1.65}, {"member": "Cl", "note": "Its own record lists a doubt. Its path ends as Cl (on 2 W) + *NH–H. It's to the lowest product found, which is at another bond or site than the path. The path's own is -1.28 eV in r²SCAN+rVV10, from a higher form of the surface. The lowest product also has W90–Cl97 formed, and W77–N81, N81–W94 and W93–Cl97 parted, compared with the higher form of the surface. The lowest product found is another form of Cl (on 2 W) + *NH–H. This value counts from a form of the surface 0.23 eV below the prepared one in r²SCAN+rVV10. ", "r²SCAN+rVV10": -3.0, "rev-vdW-DF2": -2.63, "RPBE": -2.02}, {"member": "Br", "note": "Its own record lists a doubt. It ends as Br (on 2 W) + *NH–H.", "r²SCAN+rVV10": -3.37, "rev-vdW-DF2": -2.85, "RPBE": -2.29}], "agreement": {"margin": 0.03, "all methods but RPBE": {"on_each_member's_sign": {"agree": 3, "disagree": 0}, "on_each_pair's_order": {"agree": 3, "disagree": 0}}, "all methods": {"on_each_member's_sign": {"agree": 3, "disagree": 0}, "on_each_pair's_order": {"agree": 3, "disagree": 0}}, "rev-vdW-DF2 against r²SCAN+rVV10": {"on_each_member's_sign": {"agree": 3, "disagree": 0}, "on_each_pair's_order": {"agree": 3, "disagree": 0}, "mean_difference": 0.45, "mean_absolute_difference_as_percent_of_the_mean_size": 15.4, "mean_absolute_difference_in_changes_between_members_as_percent_of_their_mean_size": 15.0}, "RPBE against r²SCAN+rVV10": {"on_each_member's_sign": {"agree": 3, "disagree": 0}, "on_each_pair's_order": {"agree": 3, "disagree": 0}, "mean_difference": 0.927, "mean_absolute_difference_as_percent_of_the_mean_size": 31.8, "mean_absolute_difference_in_changes_between_members_as_percent_of_their_mean_size": 36.0}}}]}